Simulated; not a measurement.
{"formula": "LaYPdAg", "space_group": "F-43m", "property": "orbital make-up of the electronic states", "method": {"name": "r²SCAN, with Löwdin's projections of the states", "program": "our DFT code", "known_error": "In our tests on 61 crystals, our DFT code and VASP agreed within 0.05 eV on a centre and 1 point on a share nine times in ten, but another choice of orbitals often changes a share by 10 to 60% of itself, and typically moves a centre by 0.1 eV, or by 0.3 for an early metal's d and 0.7 for a metal's p."}, "notes": ["Our DFT code projects the states on free atoms' orbitals, made orthogonal by Löwdin's method, and our own script averages over energy, so counts and shares are approximate.", "A shell's centre is the mean energy of the middle 80% of its filled states, over all its element's atoms, and its marks are the means around their 10% and 90% points. Its count includes its share of the bonds, so a formally empty shell has one too.", "Energies are from the Fermi level, and states are counted down to −12 eV, or −17 for La 5d and Y 4d. A shell may have gaps between its marks, so its centre is a mean and needn't be a level. Weight in a distant band can pull a mark far out, and the centre too.", "Densities of states are of both spins, and are converged to about 5%, except beside narrow peaks and in dips. Those at the Fermi level are averaged over about 0.1 eV, so beside a steep edge they take in its tail.", "The rest of the states lies in shells that aren't named, such as most elements' outer s, or in no orbital, as between the atoms. Most metals' empty p shells aren't projected on, so their neighbours' counts and shares take in part of that weight.", "The d shells of La and Y are wide enough to take in part of the neighbours' states, so their weight in the filled states and at the Fermi level can be too high.", "The f shell of La is empty in the free atom, so its count is mixed in from other states, and its weight in the filled states and at the Fermi level depends much on the projection."], "values": {"filled_shells": {"La 5d": {"electrons_per_atom": 2.4, "centre_eV": -2.02, "lower_mark_eV": -4.7, "upper_mark_eV": -0.3}, "La 4f": {"electrons_per_atom": 0.2, "centre_eV": -2.01, "lower_mark_eV": -4.9, "upper_mark_eV": -0.2}, "Y 4d": {"electrons_per_atom": 1.8, "centre_eV": -2.02, "lower_mark_eV": -4.6, "upper_mark_eV": -0.2}, "Pd 4d": {"electrons_per_atom": 9.3, "centre_eV": -3.16, "lower_mark_eV": -3.6, "upper_mark_eV": -2.5}, "Ag 4d": {"electrons_per_atom": 9.7, "centre_eV": -5.36, "lower_mark_eV": -5.5, "upper_mark_eV": -5.0}}, "states_at_the_fermi_level_per_eV_per_atom": 0.76, "mean_states_per_eV_per_atom_in_ranges_from_the_fermi_level": {"−1.5 to 0 eV": 0.49, "−0.3 to 0 eV": 0.65, "0 to 0.3 eV": 0.77, "0 to 1.5 eV": 1.03}, "shares_at_the_fermi_level_percent": {"Y 4d": 32, "La 5d": 28, "Pd 4d": 7, "La 4f": 4, "Ag 4d": 2, "the rest": 26}, "states_at_the_fermi_level_per_eV_per_atom_of_its_element": {"La 5d": 0.86, "La 4f": 0.12, "Y 4d": 0.98, "Pd 4d": 0.22, "Ag 4d": 0.07}}, "structure": {"cell": {"a": 7.315}, "sites": [["La", "4a", 0, 0, 0], ["Y", "4b", 0.5, 0.5, 0.5], ["Pd", "4c", 0.25, 0.25, 0.25], ["Ag", "4d", 0.75, 0.75, 0.75]], "relaxed_in": "r²SCAN", "starting_structure": "a calculated one from the Alexandria database"}, "ground_state": {"method": "r²SCAN", "program": "our DFT code", "energy_above_hull_meV_per_atom": 77, "magnetic_order": "none"}, "notes_on_the_results": {"notes": ["Within 1.5 eV of the Fermi level the density of states, per eV and atom and averaged over about 0.1 eV, is highest (1.70) at the upper end of that range. Within 1.5 eV of the Fermi level it is lowest (0.15) at the lower end of that range."]}, "run_times": {"this_property": ["Our DFT code, r²SCAN single point with density of states (4 atoms, 9×9×9 k-mesh, 16×16×16 k-mesh for the density of states): 35 s on 4 vCPUs (Intel Xeon)."]}}